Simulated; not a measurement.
{"formula": "Zr", "space_group": "P6_3/mmc", "property": "phonon-limited electrical resistivity", "method": {"name": "Harmonic phonons and their coupling to the electrons by linear response in r²SCAN, without spin–orbit coupling, and then the Boltzmann equation, whose result our own script scales to the converged plasma energy", "program": "dft", "known_error": "In our tests it gave 0.8 to 1.4 times the measured resistivities of 15 elements, and over twice that of Cd."}, "notes": ["The mesh of phonons stands for a supercell 13 Å wide. The electrons' smearing of 0.4 eV, with which the phonons were calculated, can hide a weak charge-density wave.", "The resistivity that is given without an axis is the inverse of the conductivity's mean over directions, the mean free path is a mean too, and the plasma energy a root mean square.", "In our tests on 20 superconductors, λ in r²SCAN was typically 1.5 times the value inferred from experiment."], "structure": {"cell": {"a": 3.246, "c": 5.153}, "sites": [["Zr", "2c", "1/3", "2/3", 0.25]], "relaxed_in": "r²SCAN", "starting_structure": "a measured one from the Crystallography Open Database"}, "values": {"resistivity_300K_microohm_cm": 42, "resistivity_by_axis_300K_microohm_cm": {"a": 45, "c": 38}, "resistivity_rise_300K_percent_per_K": 0.35, "resistivity_77K_microohm_cm": 8.0, "resistivity_of_8nm_wire_along_best_of_three_axes_300K_microohm_cm": 54, "current_weighted_mean_free_path_300K_nm": 3.9, "drude_lifetime_300K_fs": 7.0, "electronic_thermal_conductivity_by_wiedemann_franz_300K_W_per_m_K": 17, "plasma_energy_eV": 4.1, "root_mean_square_fermi_speed_1e6_m_per_s": 0.45, "states_of_both_spins_at_fermi_level_per_eV_per_atom": 0.72, "electron_phonon_coupling_lambda": 0.54, "transport_electron_phonon_coupling": 0.6, "phonon_energy_below_which_half_of_the_transport_coupling_lies_meV": 11}, "measured": ["The measured resistivity is 42.1 μΩ cm, at 293 K (quoted by Wikipedia).", "A measured resistivity includes scattering by defects, and in a magnet by spins.", "Measured: electron–phonon coupling constant 0.41 (empirical value).", "Measured: electron–phonon coupling constant 0.41 (hcp).", "Measured: resistivity 41 μΩ cm (α, hcp, 298 K).", "Measured: resistivity 40 μΩ cm (α hcp).", "Measured: resistivity 42.9 μΩ cm (298 K).", "Measured: resistivity 40 μΩ cm (hexagonal, 273 K).", "Measured: resistivity 41 μΩ cm (α, 293 K).", "Measured: resistivity 40 μΩ cm (hcp, 293 K)."], "ground_state": {"method": "r²SCAN", "program": "dft", "energy_above_hull_meV_per_atom": 12, "magnetic_order": "none"}, "notes_on_the_results": {"notes": ["In μΩ cm, the resistivity is 1207 times the transport coupling, λ_tr, over the square of the plasma energy in eV, times 0.98 for how fully 300 K excites the phonons, and times 0.99 for the rest: the current favours the states that scatter least, and the bands change within kT of the Fermi level. The rise with temperature and the value at 77 K are by Ziman's formula, which at 77 K lay 10 to 80% above the full Boltzmann equation in our tests.", "The wire is a square one along c, the best of three directions at right angles, whose walls scatter every electron diffusely.", "The mean free path isn't scaled to the converged plasma energy, and its convergence with the mesh for the Fermi surface wasn't checked. With an eighth of the points on the mesh for the Fermi surface, the resistivity comes out within 1%, and the wire's differs by 3%. The full mesh's density of states is within 3% of the converged one. The phonons' own mesh wasn't refined. The phonons were calculated directly at only some of the wavevectors that would double the primitive cell, so an instability there could be missed. They are only interpolated at q = (0, 0, 0.5) and q = (0.5, 0, 0.5) in the reciprocal axes of the cell that is given.", "The remaining notes are on the crystal's structure and ground state.", "r²SCAN puts another form of this element lower, and its energy above the hull is measured from that."]}, "run_times": {"this_property": ["r²SCAN single point (2 atoms, 245 k-points): 2 s on 4 vCPUs (Intel Xeon).", "r²SCAN relaxation, 2 runs (2 atoms, 4 steps): 10 s (2,250 k-points) and 13 s (5,200 k-points) on 4 vCPUs (AMD EPYC).", "r²SCAN DFPT electron–phonon coupling with its ground state, Boltzmann resistivity and Eliashberg equations (2 atoms, 1,296 k-points, 48-point q-mesh, 24,576-point fine k- and q-mesh): 6.3 min on 16 vCPUs (AMD EPYC).", "Together these used 1.7 vCPU-hours."]}}